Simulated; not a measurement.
{"formula": "C22H36CoN6O12", "space_group": "P-1", "property": "orbital make-up of the electronic states", "method": {"name": "r²SCAN+rVV10, with Löwdin's projections of the states", "program": "our DFT code", "known_error": "In our tests on 61 crystals, our DFT code and VASP agreed within 0.05 eV on a centre and 1 point on a share nine times in ten, but another choice of orbitals often changes a share by 10 to 60% of itself, and typically moves a centre by 0.1 eV, or by 0.3 for an early metal's d and 0.7 for a metal's p."}, "notes": ["Our DFT code projects the states on free atoms' orbitals, made orthogonal by Löwdin's method, and our own script averages over energy, so counts and shares are approximate.", "A shell's centre is the mean energy of the middle 80% of its filled states, over all its element's atoms, and its marks are the means around their 10% and 90% points. Its count includes its share of the bonds, so a formally empty shell has one too.", "Energies are from the valence-band top, and states are counted down to −12 eV. A shell may have gaps between its marks, so its centre is a mean and needn't be a level. Weight in a distant band can pull a mark far out, and the centre too.", "The shares of the highest filled and the lowest empty state are means over any states that are degenerate with them. Those within 0.3 eV can differ, since a flatter band nearby can outweigh that state.", "The rest of the states lies in shells that aren't named, such as most elements' outer s, or in no orbital, as between the atoms. Most metals' empty p shells aren't projected on, so their neighbours' counts and shares take in part of that weight.", "The remaining notes are on the crystal's structure and ground state.", "Without a U, the gap in r²SCAN+rVV10 of a compound with moments on an open d shell can be several times too narrow.", "r²SCAN+rVV10 can choose the wrong magnetic order, or give one to a crystal that really has none."], "caution": "Some of these results are doubtful; see the notes after them.", "values": {"filled_shells": {"N 2p": {"electrons_per_atom": 3.3, "centre_eV": -5.74, "lower_mark_eV": -10.1, "upper_mark_eV": -1.8}, "H 1s": {"electrons_per_atom": 0.6, "centre_eV": -6.25, "lower_mark_eV": -10.4, "upper_mark_eV": -3.2}, "Co 3d": {"electrons_per_atom": 7.2, "centre_eV": -1.76, "lower_mark_eV": -5.0, "upper_mark_eV": -0.1}, "C 2p": {"electrons_per_atom": 2.5, "centre_eV": -6.0, "lower_mark_eV": -9.5, "upper_mark_eV": -2.9}, "O 2p": {"electrons_per_atom": 4.7, "centre_eV": -4.66, "lower_mark_eV": -8.8, "upper_mark_eV": -2.0}}, "shares_within_0.3_eV_of_the_valence_band_top_percent": {"Co 3d": 93, "C 2p": 3, "O 2p": 2, "N 2p": 1, "the rest": 1}, "shares_within_0.3_eV_of_the_conduction_band_bottom_percent": {"Co 3d": 60, "C 2p": 21, "O 2p": 12, "N 2p": 4, "the rest": 2}, "shares_of_the_highest_filled_state_percent": {"Co 3d": 88, "C 2p": 6, "O 2p": 3, "N 2p": 1, "the rest": 1}, "shares_of_the_lowest_empty_state_percent": {"Co 3d": 94, "C 2p": 2, "O 2p": 2, "N 2p": 1, "the rest": 1}, "other_spins_edge_below_the_valence_band_top_eV": 0.38, "other_spins_edge_above_the_conduction_band_bottom_eV": 0.22, "top_and_bottom_have_opposite_spins": false}, "structure": {"cell": {"a": 7.074, "b": 9.198, "c": 10.976, "alpha": 75.36, "beta": 84.54, "gamma": 68.43}, "sites": [["N", "2i", 0.1409, 0.7531, 0.0466], ["N", "2i", 0.3094, 0.493, 0.1051], ["N", "2i", 0.3815, 0.0171, 0.6297], ["H", "2i", 0.0097, 0.6431, 0.3414], ["H", "2i", 0.0736, 0.5986, 0.7761], ["H", "2i", 0.0641, 0.0929, 0.6303], ["H", "2i", 0.101, 0.5648, 0.5645], ["H", "2i", 0.198, 0.7174, 0.4947], ["H", "2i", 0.18, 0.1067, 0.4783], ["H", "2i", 0.1934, 0.9156, 0.5773], ["H", "2i", 0.2051, 0.4549, 0.3661], ["H", "2i", 0.2565, 0.7789, 0.2558], ["H", "2i", 0.3105, 0.1019, 0.9383], ["H", "2i", 0.3239, 0.2415, 0.6705], ["H", "2i", 0.3609, 0.515, 0.5296], ["H", "2i", 0.3926, 0.9134, 0.9551], ["H", "2i", 0.4032, 0.3842, 0.1622], ["H", "2i", 0.3798, 0.115, 0.2509], ["H", "2i", 0.4265, 0.2224, 0.5176], ["H", "2i", 0.4578, 0.5899, 0.2819], ["H", "2i", 0.4172, 0.8758, 0.3469], ["Co", "1a", 0, 0, 0], ["C", "2i", 0.0143, 0.7877, 0.8409], ["C", "2i", 0.1299, 0.6828, 0.9527], ["C", "2i", 0.1704, 0.5812, 0.366], ["C", "2i", 0.1936, 0.0345, 0.575], ["C", "2i", 0.2097, 0.5954, 0.4955], ["C", "2i", 0.2348, 0.5188, 0.9884], ["C", "2i", 0.251, 0.6352, 0.1378], ["C", "2i", 0.2641, 0.3893, 0.924], ["C", "2i", 0.2952, 0.651, 0.2618], ["C", "2i", 0.4302, 0.1601, 0.6168], ["C", "2i", 0.4875, 0.8804, 0.7081], ["O", "2i", 0.0077, 0.2751, 0.248], ["O", "2i", 0.0632, 0.0656, 0.165], ["O", "2i", 0.1832, 0.4306, 0.8165], ["O", "2i", 0.2774, 0.0115, 0.9242], ["O", "2i", 0.3638, 0.2473, 0.9803], ["O", "2i", 0.446, 0.7561, 0.7327]], "relaxed_in": "r²SCAN+rVV10", "starting_structure": "a measured one from the Crystallography Open Database"}, "ground_state": {"method": "r²SCAN+rVV10", "program": "our DFT code", "energy_above_hull_meV_per_atom": 123, "magnetic_order": "ferromagnetic", "kind_of_order_is_decided_in_this_method": false}, "notes_on_the_results": {"notes": ["What a shell has below the lowest energy that is counted, as in the 2s bands of N, O and F, is left out, so its count can be short. That limit may run through a band here, so the marks and centres of N 2p and H 1s may depend on it.", "The remaining notes are on the crystal's structure and ground state.", "Its volume ends 8% smaller than in the measured structure from which it began. The calculation leaves out thermal and zero-point expansion.", "The magnetic order is undecided, since the lowest states are too close to rank with confidence. The spins lie 7.1 Å or more apart and hardly couple, so they would be paramagnetic at all but the lowest temperatures."]}, "run_times": {"this_property": ["Our DFT code, r²SCAN+rVV10 single point with density of states (77 atoms, 36 k-points, 378-point k-mesh for the density of states, spin-polarised): 11 min on 16 vCPUs (Intel Xeon)."]}}